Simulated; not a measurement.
{"formula": "Zr9VO20", "space_group": "P1", "property": "magnetic ground state among collinear orders", "method": {"name": "r²SCAN+U (U = 1 eV on V)", "program": "dft", "known_error": "On oxides and halides with a U in our tests, it told rightly whether a magnet has a net moment or is an antiferromagnet in 158 of 184, missed measured ordered moments by 0.3 μB on average, and gave an order to 10 of 11 that really have none. Its competing phases and elements may have used one too. Put on one zero, their energies agreed within 0.13 meV per atom in nine of ten, but about one magnetic run in fifty ended in another state."}, "notes": ["The moments are spins alone, and a site's is that within a sphere whose radius is about 0.4 of its atom's shortest bond.", "A label such as O1 counts that element's sites, in the structure's order.", "A U can give moments to a compound with one d electron that really has none, as it does the metal SrVO₃, and VO₂, whose ions really pair."], "caution": "Some of these results are doubtful; see the notes after them.", "values": {"magnetic_order": "ferromagnetic", "kind_of_order_is_decided_in_this_method": false, "net_moment_μB_per_formula_unit": 1.0, "magnetisation_T": 0.033, "site_moments_μB": {"V": 0.8, "O1": -0.03}, "list_of_orders": [{"order": "parallel spins", "energy_meV_per_magnetic_atom": 0}, {"order": "spins opposed in none of the V–V pairs at 6.43 Å, none at 6.94 Å and all at 8.30 Å", "energy_meV_per_magnetic_atom": 0.0}, {"order": "spins opposed in all of the V–V pairs at 6.43 Å, none at 6.94 Å and none at 8.30 Å", "energy_meV_per_magnetic_atom": 0.1}, {"order": "spins opposed in all of the V–V pairs at 6.43 Å, none at 6.94 Å and all at 8.30 Å", "energy_meV_per_magnetic_atom": 0.1}]}, "structure": {"cell": {"a": 6.427, "b": 6.939, "c": 8.3, "alpha": 80.92, "beta": 84.92, "gamma": 72.43}, "sites": [["Zr", "1a", 0, 0, 0], ["Zr", "1a", 0.0318, 0.4813, 0.9491], ["Zr", "1a", 0.2327, 0.2732, 0.5598], ["Zr", "1a", 0.3909, 0.594, 0.2152], ["Zr", "1a", 0.4432, 0.0791, 0.1481], ["Zr", "1a", 0.5786, 0.4105, 0.8057], ["Zr", "1a", 0.616, 0.8955, 0.7501], ["Zr", "1a", 0.7966, 0.1853, 0.4125], ["Zr", "1a", 0.8362, 0.6796, 0.3468], ["V", "1a", 0.1647, 0.7742, 0.6116], ["O", "1a", 0.0112, 0.8168, 0.8068], ["O", "1a", 0.0296, 0.6595, 0.1347], ["O", "1a", 0.1173, 0.0344, 0.4837], ["O", "1a", 0.1146, 0.2124, 0.1082], ["O", "1a", 0.1905, 0.6266, 0.431], ["O", "1a", 0.2198, 0.4663, 0.7364], ["O", "1a", 0.3006, 0.051, 0.7471], ["O", "1a", 0.3212, 0.8562, 0.054], ["O", "1a", 0.4003, 0.4161, 0.0213], ["O", "1a", 0.42, 0.2582, 0.34], ["O", "1a", 0.4631, 0.692, 0.6561], ["O", "1a", 0.5148, 0.8125, 0.3076], ["O", "1a", 0.596, 0.2236, 0.6202], ["O", "1a", 0.6412, 0.0562, 0.9395], ["O", "1a", 0.7165, 0.4556, 0.2483], ["O", "1a", 0.7084, 0.6231, 0.8981], ["O", "1a", 0.8078, 0.0145, 0.2203], ["O", "1a", 0.8095, 0.8597, 0.5361], ["O", "1a", 0.9042, 0.2719, 0.8514], ["O", "1a", 0.9103, 0.41, 0.5064]], "relaxed_in": "r²SCAN+U (U = 1 eV on V)", "starting_structure": "a calculated one from the Alexandria database"}, "ground_state": {"method": "r²SCAN+U", "program": "dft", "energy_above_hull_meV_per_atom": 48}, "notes_on_the_results": {"notes": ["By their coarse meshes of k-points, the list's energies can be several meV off.", "The lowest orders that were compared lie within 1 meV per magnetic atom of each other, so in this method the crystal would order only below about 10 K, if at all, unless other pairs of spins couple more strongly.", "The magnetic order is undecided, since the lowest states are too close to rank with confidence. One of them has opposed spins and no net moment, and the values are for another.", "This is the lowest state found from nine collinear starts. The list's distances and energies, per V, are from rougher runs with fewer k-points, on the structure relaxed from parallel spins. With the full k-points, and relaxed only where that promised a gain, the best other state lies within 0.1 meV per V of it. In the rougher runs, an opposed order at +0.1 meV per V has a gap in r²SCAN+U that is 0.06 eV wider than parallel spins'. The list leaves out further states, from +0.1 up.", "The electrons with a U may settle in several states, and this is the lowest that a search found in this cell."]}}